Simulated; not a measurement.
{"formula": "YCu3O4", "space_group": "Pm-3n", "property": "magnetic moments under pressure", "method": {"name": "r²SCAN, from cells of slightly less and more volume with the shape and atoms relaxed, at 0 K", "program": "dft", "known_error": "In our tests of r²SCAN on three strongly magnetic metals, the net moment's fall with pressure was within 12% of the measured one in two of them, but three times too small in YFe₂, and in 29 crystals whose d ln m/d ln V was 1 or more, another meta-GGA found no magnetic order in half, and typically differed by a factor of two in the rest."}, "notes": ["The remaining notes are on the crystal's structure and ground state.", "r²SCAN binds monovalent Cu in oxides too weakly against divalent Cu and the metal, by about 0.1 eV for each Cu atom in our test against measurement. So it makes Cu₂O unstable against CuO and Cu, though the real one is stable.", "Without a U, r²SCAN can turn an insulating oxide or halide with moments into a metal.", "r²SCAN can give a metal moments that are too large, or that the real one lacks, and can choose the wrong order."], "caution": "The crystal's structure or ground state is in some doubt; see the notes after the results.", "structure": {"cell": {"a": 5.595}, "sites": [["Y", "2a", 0, 0, 0], ["Cu", "6c", 0.25, 0, 0.5], ["O", "8e", 0.25, 0.25, 0.25]], "relaxed_in": "r²SCAN", "starting_structure": "a calculated one from the Alexandria database"}, "values": {"log_moment_slope_with_log_volume": 0.69, "hydrostatic_bulk_modulus_GPa": 179}, "ground_state": {"method": "r²SCAN", "program": "dft", "energy_above_hull_meV_per_atom": 69, "magnetic_order": "antiferromagnetic"}, "notes_on_the_results": {"notes": ["With 2% less and more volume (steps of 0.02 in ln V), and the shape and atoms relaxed, in the same magnetic order, the pressure changes by +3.74 and −3.41 GPa, which is a bulk modulus of 179 GPa.", "The integral of the spin density's size, which is 0.19 μB per atom, changes by −1.42% when squeezed and by +1.35% when stretched, so d ln m/d ln V is 0.69.", "The remaining notes are on the crystal's structure and ground state.", "In its magnetic order, a distortion shifts atoms by up to 0.02 Å, which is averaged out in the structure that is given."]}, "run_times": {"this_property": ["r²SCAN relaxation in a fixed cell, 5 runs (32 atoms, 324 k-points, spin-polarised): from 56 s (1 step) to 2.5 min (4 steps) on 16 vCPUs (AMD EPYC), summing to 7.7 min."]}}